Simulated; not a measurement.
{"material": "amorphous SiO₂/largely crystalline HfO₂ with an oxide layer of Gd, at 3.6×10¹⁴ cations/cm²", "family": "thinner and thicker dipole layers between amorphous silica and largely crystalline hafnia", "design": {"dopant": "Gd", "codopant": null, "share": 50, "cations": 4}, "added_cations_1e14_per_cm2": {"Gd": 3.63}, "method": "Learned potentials made this structure. NEP89 quenched the two films, and PET-MAD relaxed them, and then, with every mass set to 25 u, melted the middle of the stack at 5000 K, held it at 3200 K for 4.5 ps, cooled it to 1400 K in 9 ps and then to 100 K, and relaxed it. r²SCAN in VASP at 420 eV (PAW, Γ point, dipole correction) then relaxed it for up to 12 steps, towards 0.12 eV/Å. Atoms tagged 0 stayed where the potentials put them, and those tagged 2 moved as one body. A threshold shift is the vacuum step of a blank, which is the same stack with a layer of HfO₂, less this stack's. The learned potential is poor for open 4f shells, so it melted Y in place of Gd, and only the DFT relaxation tells the two apart. There Gd is trivalent, with its 4f electrons held in the core, so their levels are left out of the gap. Our DFT code has no PAW file of Eu, Gd or Yb with 4f in the core, so VASP calculated these cells. The undoped ones are our DFT code's. The blank's layer has as many cations as this one. What HSE06 adds to the blank is taken from a blank with eight. No cell was tested for whether bonds still join the silica to the hafnia.", "check_against_measurements": "At this dose the method failed its check. With La, Al and Y, mean shifts from the blank were 0.165 V off, where predicting no shift gives 0.166, though the three came out in the measured order. From the stack with no layer, which wasn't the check's zero, they were 0.05 V off. The measured values were interpolated or scaled from other doses, and the other elements and quantities are unchecked at this one. Measured with Gd alone, in other stacks: about −0.35 V from a cap of unknown dose, though +0.11 V without the gate's silicon overlayer (Caraveo-Frescas et al., Applied Physics Letters, 2012).", "limits": "There is no silicon channel, gate metal or fixed charge, and the layer was put at the interface by hand. The potentials have no explicit long-range electrostatics. PET-MAD's energies favour large dipoles more than r²SCAN's do, so it probably exaggerates differences between layers. The slab's free faces can set its gap. The melt's height is fixed by an assumed volume for each oxide, which the added thickness mostly repeats.", "note": "This is one small glass. Its step scatters from glass to glass by 0.6 to 1.2 V, depending on the layer, so only the mean of many is a prediction. A state's shares are of its weight inside VASP's PAW spheres, and another division would give other shares.", "zero_of_the_shifts": "The blank only adds HfO₂ to HfO₂, which should shift nothing, yet its vacuum step lies 0.21 ± 0.05 V from that of the stack with no layer, for an unknown cause. So the zero of these shifts is unsure by about that much, and those from the blank were mostly more negative than the measured ones.", "threshold_shift_of_all_cells_V": {"mean": -0.266, "standard_error": 0.08, "cells": 127, "mean_from_the_stack_with_no_layer": -0.051}, "r2SCAN": {"vacuum_step_hafnia_less_silica_eV": -1.22, "slab_gap_eV": 4.483, "highest_filled_state_shares": {"Si": 0.0, "O": 0.94, "Hf": 0.06, "Gd": 0.0}, "lowest_empty_state_shares": {"Si": 0.0, "O": 0.14, "Hf": 0.84, "Gd": 0.02}, "threshold_shift_V": -0.101, "largest_force_left_eV_per_angstrom": 0.101, "dopants": {"Gd": {"effective_coordination_number": 4.96, "oxygen_bond_angstrom": 2.281, "share_of_its_oxygens_on_Si": 0.47, "share_of_its_oxygens_on_Hf": 0.71}}, "Si_O_Si_bridges": 43, "oxygens_on_one_Si": 10, "O_O_bonds": 0}, "structure_from_the_learned_potentials": {"cell_angstrom": [10.5, 10.5, 28.0], "elements": "Si Si O O O O Si Si O Si Si Si O O Si O O O O O Si Si Si O Si Si O O Si Si O Si O O O O O Si Si O O O O O O O O O O O Si O Si O O O Si O O O Si O O O O O O O O Si Si O O O O O Hf Hf Hf O O O Hf O O O O O Hf O Hf O Hf O O O O Hf O O Hf O Hf Hf Hf O O Hf Hf O Hf O O O O O Hf O O O O O Hf Hf Hf O Hf O Hf O O O O O O Hf O O O O O Hf O Hf Gd O Gd Gd Gd O O O O O", "tags": "1110111010001000001010101001111100010000111001100100101001011110011001011121111112121222212121211222122211121122221211122121211222111122222211211111111111", "positions_angstrom": [[0.02, 10.245, 11.121], [8.259, 0.956, 9.244], [1.915, 5.737, 9.636], [2.651, 1.291, 7.269], [9.982, 8.714, 11.42], [7.835, 8.901, 12.866], [3.906, 7.992, 12.311], [8.625, 1.405, 6.16], [5.012, 4.684, 13.37], [2.862, 2.906, 7.2], [1.826, 6.92, 8.553], [10.411, 3.842, 6.11], [5.465, 7.928, 12.702], [6.499, 3.457, 7.433], [7.624, 4.631, 7.477], [4.256, 3.054, 6.278], [7.015, 5.874, 6.653], [8.949, 10.359, 5.737], [8.437, 6.58, 12.041], [7.37, 8.236, 5.612], [6.616, 8.288, 13.805], [3.783, 0.12, 7.307], [2.473, 4.235, 9.982], [3.461, 9.398, 6.276], [8.483, 8.112, 11.592], [7.291, 8.768, 8.818], [8.755, 1.414, 7.803], [10.161, 2.744, 14.416], [6.258, 3.711, 12.828], [7.87, 3.924, 10.364], [8.858, 9.064, 15.521], [3.585, 4.97, 12.602], [2.096, 7.242, 5.407], [6.136, 8.044, 7.928], [7.091, 1.838, 5.674], [2.536, 4.147, 13.532], [9.135, 4.276, 7.023], [0.604, 6.722, 5.894], [6.324, 7.329, 6.464], [3.176, 3.6, 8.658], [0.778, 9.249, 14.278], [10.314, 0.701, 12.416], [9.125, 4.238, 11.449], [7.843, 4.937, 9.041], [9.776, 2.42, 5.528], [7.59, 8.128, 10.253], [1.559, 8.376, 9.176], [1.421, 3.504, 6.693], [3.222, 7.095, 7.729], [6.524, 4.114, 11.258], [3.409, 7.758, 6.251], [8.639, 8.682, 7.859], [8.79, 5.198, 12.768], [4.869, 7.239, 5.742], [3.244, 6.563, 12.695], [10.0, 7.893, 5.629], [8.78, 8.806, 6.21], [1.634, 10.299, 10.711], [7.026, 10.352, 9.066], [7.692, 1.097, 15.497], [2.24, 9.98, 14.131], [5.924, 2.184, 13.122], [1.404, 3.287, 10.677], [5.224, 0.85, 7.082], [3.758, 9.966, 8.768], [3.233, 9.184, 13.14], [3.67, 4.491, 11.079], [0.204, 5.249, 5.273], [0.657, 6.54, 7.511], [2.679, 9.34, 9.85], [5.748, 2.313, 6.561], [9.536, 0.269, 9.955], [3.672, 9.252, 18.338], [5.099, 2.672, 15.767], [7.869, 2.592, 22.721], [1.146, 4.766, 16.203], [4.701, 0.664, 18.628], [6.844, 2.388, 16.84], [4.745, 4.708, 18.627], [3.71, 6.353, 18.804], [3.087, 3.915, 17.773], [2.619, 6.096, 22.715], [5.059, 7.816, 18.649], [10.31, 2.594, 22.664], [7.744, 4.147, 16.356], [7.871, 6.09, 22.716], [2.612, 9.595, 22.719], [10.264, 7.847, 20.708], [9.015, 7.844, 22.294], [2.988, 1.142, 17.818], [6.428, 9.591, 21.194], [7.62, 4.35, 13.548], [9.016, 0.841, 22.296], [8.722, 8.881, 18.209], [7.542, 4.338, 20.905], [6.352, 7.953, 17.057], [9.852, 5.626, 13.965], [3.762, 0.843, 22.294], [5.015, 0.842, 20.709], [7.544, 0.839, 20.908], [2.087, 9.996, 17.285], [5.015, 7.841, 20.707], [3.763, 7.844, 22.291], [3.765, 4.344, 22.296], [10.094, 1.281, 18.413], [6.147, 9.626, 19.09], [9.994, 3.193, 17.451], [1.179, 6.096, 21.188], [7.034, 6.153, 16.422], [5.698, 0.479, 16.918], [6.429, 6.09, 21.193], [7.543, 7.843, 20.906], [5.015, 4.342, 20.711], [10.266, 0.843, 20.708], [0.855, 9.632, 19.009], [10.312, 6.096, 22.661], [9.77, 4.213, 15.67], [2.307, 1.048, 13.732], [5.212, 5.263, 16.646], [2.293, 7.847, 20.9], [2.294, 0.846, 20.903], [0.313, 0.539, 16.718], [6.428, 2.589, 21.194], [7.408, 9.764, 16.942], [1.176, 9.596, 21.189], [1.069, 2.494, 19.164], [10.331, 7.906, 18.572], [10.307, 9.596, 22.664], [1.179, 2.595, 21.191], [2.618, 2.595, 22.72], [3.074, 9.93, 15.529], [0.855, 8.106, 16.785], [5.76, 2.626, 18.693], [8.143, 1.118, 18.007], [5.054, 9.591, 22.662], [9.016, 4.34, 22.292], [5.06, 2.591, 22.668], [5.061, 6.095, 22.667], [7.864, 9.592, 22.727], [2.294, 4.345, 20.905], [0.757, 6.082, 19.012], [1.151, 4.278, 18.198], [10.265, 4.341, 20.706], [10.159, 7.66, 15.274], [3.549, 4.165, 15.624], [6.335, 6.051, 18.976], [1.092, 2.576, 12.659], [5.081, 0.816, 14.622], [9.648, 0.55, 14.631], [3.652, 8.42, 10.778], [6.179, 9.447, 14.812], [7.044, 6.935, 14.611], [7.898, 2.337, 10.008], [9.18, 6.381, 16.542]]}, "structure_after_r2SCAN": {"cell_angstrom": [10.5, 10.5, 28.0], "elements": "Si Si O O O O Si Si O Si Si Si O O Si O O O O O Si Si Si O Si Si O O Si Si O Si O O O O O Si Si O O O O O O O O O O O Si O Si O O O Si O O O Si O O O O O O O O Si Si O O O O O Hf Hf Hf O O O Hf O O O O O Hf O Hf O Hf O O O O Hf O O Hf O Hf Hf Hf O O Hf Hf O Hf O O O O O Hf O O O O O Hf Hf Hf O Hf O Hf O O O O O O Hf O O O O O Hf O Hf Gd O Gd Gd Gd O O O O O", "tags": "1110111010001000001010101001111100010000111001100100101001011110011001011121111112121222212121211222122211121122221211122121211222111122222211211111111111", "positions_angstrom": [[0.016, 10.274, 11.112], [8.245, 0.97, 9.246], [1.909, 5.744, 9.63], [2.651, 1.291, 7.269], [9.994, 8.739, 11.405], [7.853, 8.917, 12.863], [3.906, 8.054, 12.311], [8.625, 1.405, 6.16], [4.995, 4.773, 13.331], [2.862, 2.906, 7.2], [1.826, 6.92, 8.553], [10.411, 3.842, 6.11], [5.459, 7.988, 12.719], [6.499, 3.457, 7.433], [7.624, 4.631, 7.477], [4.256, 3.054, 6.278], [7.015, 5.874, 6.653], [8.949, 10.359, 5.737], [8.454, 6.594, 11.998], [7.37, 8.236, 5.612], [6.618, 8.346, 13.813], [3.783, 0.12, 7.307], [2.468, 4.248, 9.966], [3.461, 9.398, 6.276], [8.497, 8.132, 11.584], [7.291, 8.768, 8.818], [8.755, 1.414, 7.803], [10.099, 2.878, 14.411], [6.229, 3.79, 12.798], [7.869, 3.94, 10.366], [8.817, 9.169, 15.515], [3.567, 5.04, 12.57], [2.096, 7.242, 5.407], [6.136, 8.044, 7.928], [7.091, 1.838, 5.674], [2.506, 4.229, 13.494], [9.135, 4.276, 7.023], [0.604, 6.722, 5.894], [6.324, 7.329, 6.464], [3.176, 3.6, 8.658], [0.739, 9.264, 14.233], [10.299, 0.734, 12.4], [9.117, 4.235, 11.469], [7.843, 4.937, 9.041], [9.776, 2.42, 5.528], [7.586, 8.147, 10.257], [1.565, 8.376, 9.179], [1.421, 3.504, 6.693], [3.222, 7.095, 7.729], [6.516, 4.178, 11.231], [3.409, 7.758, 6.251], [8.639, 8.682, 7.859], [8.778, 5.235, 12.767], [4.869, 7.239, 5.742], [3.224, 6.627, 12.663], [10.0, 7.893, 5.629], [8.78, 8.806, 6.21], [1.624, 10.326, 10.687], [7.026, 10.352, 9.066], [7.605, 1.223, 15.434], [2.199, 10.005, 14.121], [5.865, 2.267, 13.063], [1.388, 3.303, 10.638], [5.224, 0.85, 7.082], [3.758, 9.966, 8.768], [3.225, 9.248, 13.134], [3.662, 4.524, 11.059], [0.204, 5.249, 5.273], [0.657, 6.54, 7.511], [2.673, 9.358, 9.846], [5.748, 2.313, 6.561], [9.525, 0.295, 9.954], [3.593, 9.421, 18.337], [5.071, 2.778, 15.724], [7.79, 2.757, 22.65], [1.065, 4.895, 16.203], [4.637, 0.814, 18.567], [6.795, 2.5, 16.794], [4.686, 4.862, 18.578], [3.672, 6.507, 18.76], [3.017, 4.077, 17.784], [2.54, 6.262, 22.644], [4.974, 7.988, 18.596], [10.232, 2.76, 22.593], [7.688, 4.266, 16.344], [7.792, 6.256, 22.645], [2.534, 9.761, 22.647], [10.186, 8.012, 20.636], [8.937, 8.009, 22.222], [2.956, 1.289, 17.704], [6.35, 9.757, 21.122], [7.584, 4.413, 13.533], [8.938, 1.006, 22.225], [8.64, 8.961, 18.149], [7.463, 4.503, 20.833], [6.26, 8.081, 17.013], [9.813, 5.701, 13.971], [3.684, 1.008, 22.223], [4.936, 1.007, 20.638], [7.465, 1.004, 20.837], [2.023, 10.135, 17.264], [4.937, 8.006, 20.636], [3.684, 8.01, 22.22], [3.686, 4.509, 22.224], [10.035, 1.425, 18.373], [6.079, 9.776, 19.036], [9.916, 3.329, 17.448], [1.1, 6.262, 21.117], [6.995, 6.268, 16.475], [5.649, 0.604, 16.88], [6.35, 6.256, 21.122], [7.464, 8.008, 20.835], [4.936, 4.507, 20.64], [10.188, 1.008, 20.637], [0.773, 9.793, 18.959], [10.233, 6.261, 22.59], [9.697, 4.328, 15.673], [2.252, 1.086, 13.756], [5.172, 5.371, 16.617], [2.214, 8.012, 20.828], [2.215, 1.011, 20.831], [0.28, 0.685, 16.692], [6.349, 2.754, 21.123], [7.336, 9.867, 16.895], [1.098, 9.761, 21.117], [1.02, 2.629, 19.108], [10.266, 8.045, 18.527], [10.228, 9.761, 22.592], [1.101, 2.76, 21.119], [2.539, 2.761, 22.648], [2.998, 9.93, 15.535], [0.784, 8.252, 16.758], [5.717, 2.767, 18.647], [8.106, 1.223, 17.922], [4.975, 9.757, 22.59], [8.937, 4.505, 22.22], [4.981, 2.757, 22.596], [4.983, 6.261, 22.596], [7.786, 9.757, 22.655], [2.215, 4.51, 20.833], [0.702, 6.237, 18.966], [1.075, 4.423, 18.178], [10.187, 4.506, 20.634], [10.101, 7.766, 15.26], [3.498, 4.256, 15.608], [6.282, 6.211, 18.915], [1.047, 2.651, 12.65], [5.027, 0.895, 14.576], [9.603, 0.662, 14.62], [3.661, 8.47, 10.778], [6.19, 9.53, 14.8], [7.041, 7.008, 14.642], [7.875, 2.354, 10.001], [9.128, 6.493, 16.543]]}, "run_times": ["melt and quench of 2 cells with the learned potential PET-MAD, 64 runs (154 atoms): 1,945 to 4,539 s each on 4 vCPUs (AMD EPYC, Intel Xeon).", "r²SCAN relaxation in VASP, 128 runs (154 atoms): 628 to 22,147 s each on 16 vCPUs (AMD EPYC, Intel Xeon).", "HSE06 single point in VASP, 4 runs (154 atoms): 990 to 1,889 s each on 16 vCPUs (AMD EPYC)."]}